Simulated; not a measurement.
{"formula": "Rb6Au2I3Cl", "space_group": "C2/m", "property": "Bader charges", "method": {"name": "r²SCAN+rVV10, with Bader's analysis of the density", "program": "our DFT code", "known_error": "In our tests on over 100 crystals, our DFT code's and VASP's mean charges of an element differed by 0.01 e in the median, and by about 0.3 e at most, in perchlorates, where our DFT code's match a calculation with all the electrons."}, "notes": ["A Bader charge is not an oxidation state: in a salt it's usually smaller, and in an alloy it also counts how the atoms share the space.", "Our own script averages the atoms' charges, and gives any maximum of the density on a bond between two like atoms of a non-metal or metalloid to those atoms.", "The values leave out spin–orbit coupling.", "The remaining notes are on the crystal's structure and ground state.", "In our tests on compounds of Rh, Ir, Pd, Pt or Au with oxygen or a halogen, the gap in r²SCAN+rVV10 was typically 30 to 50% narrower than HSE06's, which may itself be too wide.", "With spin–orbit coupling a gap in r²SCAN+rVV10 is usually too narrow, so it needn't be nearer the real one than the gap without."], "structure": {"cell": {"a": 8.618, "b": 14.917, "c": 8.585, "beta": 109.53}, "sites": [["Rb", "4i", 0.254, 0, 0.2316], ["Rb", "8j", 0.2376, 0.3383, 0.2279], ["Au", "4g", 0, 0.1658, 0], ["I", "2c", 0, 0, 0.5], ["I", "4h", 0, 0.3292, 0.5], ["Cl", "2b", 0, 0.5, 0]], "relaxed_in": "r²SCAN+rVV10", "starting_structure": "a calculated one from the Alexandria database"}, "values": {"mean_charges_e": {"Rb": 0.82, "Au": -0.8, "I": -0.81, "Cl": -0.86}, "mean_basin_volumes_Å3": {"Rb": 29.9, "Au": 53.4, "I": 62.2, "Cl": 42.5}}, "ground_state": {"method": "r²SCAN+rVV10", "program": "our DFT code", "energy_above_hull_meV_per_atom": 49, "magnetic_order": "none"}, "run_times": {"this_property": ["Our DFT code, r²SCAN+rVV10 single point with Bader charges (12 atoms, 100 k-points): 18 s on 16 vCPUs (Intel Xeon)."]}}